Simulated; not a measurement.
{"formula": "La3AuSn3", "space_group": "C2/m", "property": "electric field gradients and quadrupole couplings", "method": {"name": "r²SCAN", "program": "dft", "known_error": "These runs use's own PAW data, which differ from the ground state's."}, "notes": ["The gradients are for atoms at rest. Vzz is the tensor's principal value of largest size. A coupling is the size of eQVzz/h, for the isotope's tabulated quadrupole moment Q (Stone, IAEA, INDC(NDS)-0833, 2021). A site's number counts its element's sites in the structure's order.", "Spin–orbit coupling is left out, which can move the gradients at and beside Au and Sn. In our tests it moved some heavy elements' by next to nothing, and Bi's in Bi₂Se₃ by over half."], "caution": "Some of these results are doubtful; see the notes after them.", "structure": {"cell": {"a": 11.798, "b": 4.753, "c": 15.646, "beta": 110.07}, "sites": [["La", "4i", 0.0329, 0, 0.383], ["La", "4i", 0.0984, 0, 0.9228], ["La", "4i", 0.241, 0, 0.2304], ["Au", "4i", 0.2614, 0, 0.6112], ["Sn", "4i", 0.3597, 0, 0.4579], ["Sn", "4i", 0.3748, 0, 0.9237], ["Sn", "4i", 0.4733, 0, 0.7676]], "relaxed_in": "r²SCAN", "starting_structure": "a calculated one from the Alexandria database"}, "values": {"sites": {"La1": {"Vzz_1e21_V_per_m2": -4.97, "asymmetry": 0.87, "isotope": "139La", "quadrupole_coupling_size_MHz": 24.8, "highest_NQR_line_MHz": 4.87}, "La2": {"Vzz_1e21_V_per_m2": -2.18, "asymmetry": 0.45, "isotope": "139La", "quadrupole_coupling_size_MHz": 10.8, "highest_NQR_line_MHz": 2.27}, "La3": {"Vzz_1e21_V_per_m2": -4.03, "asymmetry": 0.13, "isotope": "139La", "quadrupole_coupling_size_MHz": 20.1, "highest_NQR_line_MHz": 4.29}, "Au": {"Vzz_1e21_V_per_m2": 10.0, "asymmetry": 0.08, "Vzz_axis": "towards a neighbouring Sn", "isotope": "197Au", "quadrupole_coupling_size_MHz": 132, "highest_NQR_line_MHz": 66.3}, "Sn1": {"Vzz_1e21_V_per_m2": 16.5, "asymmetry": 0.5}, "Sn2": {"Vzz_1e21_V_per_m2": -16.0, "asymmetry": 0.19}, "Sn3": {"Vzz_1e21_V_per_m2": -14.1, "asymmetry": 0.89}}}, "ground_state": {"method": "r²SCAN", "program": "dft", "energy_above_hull_meV_per_atom": 27, "magnetic_order": "none"}, "notes_on_the_results": {"notes": ["By Löwdin's projections in the DFT code, Au's d orbitals hold 9.60 electrons, and dxy + dx²−y² − (dxz + dyz)/2 − dz² is −0.03, with z along the axis of Vzz. These counts move charge from anions to cations, so they compare only between sites with like neighbours, and to about 0.03 electron. A positive imbalance makes Vzz more positive, but uneven p orbitals, which aren't counted, often outweigh it.", "The gradient at Au is less sure than the known error says. Those of linear gold(I) were 11 to 38% too small, and those of square-planar gold(III) up to 1.9 mm/s off, most of all where the measured one is near zero.", "At La1, La2, La3, Sn1, Sn2 and Sn3, a coarser mesh of k-points may change the gradient by up to a quarter, or by 0.04 × 10²¹ V/m² where it is small.", "Where the asymmetry is near 1, Vzz's sign and axis say little."]}, "run_times": {"this_property": ["r²SCAN single point with electric field gradients (14 atoms, 540 k-points): 51 s on 16 vCPUs (Intel Xeon).", "r²SCAN single point with electric field gradients on a coarser k-mesh as a check (14 atoms, 288 k-points): 2.5 min on 4 vCPUs (Intel Xeon).", "r²SCAN single point (14 atoms, 288 k-points): 36 s on 16 vCPUs (AMD EPYC).", "Together these used 33 vCPU-minutes."]}}